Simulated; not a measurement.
{"formula": "Ta2W3Mo4", "space_group": "P-3m1", "property": "relaxed structure and formation energy", "method": {"name": "r²SCAN", "program": "dft", "known_error": "On alloys and other crystals with few anions or none in our tests, it missed measured formation enthalpies by 0.05 eV per atom and volumes by 1.5% on average. Its competing phases and elements may have used any of our builds. Put on one zero, their energies agreed within 0.13 meV per atom in nine of ten, but about one magnetic run in fifty ended in another state."}, "notes": ["A learned potential took the relaxation's first steps, and DFT finished it. No distortion of lower symmetry was looked for, except any that an order of spins or orbitals brings, so the crystal may be unstable against one.", "The values with spin–orbit coupling rest on a further run, with no atom moved. All the others leave it out.", "The hull is built from a list of measured and predicted phases of these elements, in the same method. Most of those were relaxed by a learned potential and then loosely by DFT, which in a few left the potential's cell as it was.", "In our tests the cohesive energies of 22 transition metals missed by 0.4 eV per atom on average, and a compound carries its elements' errors in proportion.", "The states at the Fermi level are averaged over about 0.1 eV.", "A label such as W1 counts that element's sites, in the structure's order.", "The formation energy is relative to bcc Ta, bcc W and bcc Mo.", "Our list of phases has no other structure of this formula, so none was compared."], "structure": {"cell": {"a": 4.492, "c": 8.316}, "sites": [["Ta", "2d", "1/3", "2/3", 0.2214], ["W", "1a", 0, 0, 0], ["W", "2d", "1/3", "2/3", 0.5602], ["Mo", "2c", 0, 0, 0.3374], ["Mo", "2d", "1/3", "2/3", 0.8882]], "relaxed_in": "r²SCAN", "before_relaxation": {"source": "a calculated one from the Alexandria database", "space_group": "P-3m1", "cell": {"a": 4.513, "c": 8.343}, "sites": [["Ta", "2d", "1/3", "2/3", 0.2215], ["W", "1a", 0, 0, 0], ["W", "2d", "1/3", "2/3", 0.5595], ["Mo", "2c", 0, 0, 0.3369], ["Mo", "2d", "1/3", "2/3", 0.8883]]}}, "values": {"formation_energy_eV_per_atom": -0.131, "energy_above_hull_meV_per_atom": 0, "cohesive_energy_eV_per_atom": 7.06, "band_gap_eV": 0.0, "states_at_fermi_level_per_eV_per_atom": 0.41, "unenhanced_sommerfeld_coefficient_mJ_per_K2_per_mol_of_atoms": 0.97, "density_g_per_cm3": 14.82, "volume_Å3_per_atom": 16.15, "magnetic_order": "none", "formation_energy_with_spin_orbit_eV_per_atom": -0.129, "band_gap_with_spin_orbit_eV": 0.0, "states_at_fermi_level_with_spin_orbit_per_eV_per_atom": 0.4, "dimensions_of_bonding": 3, "is_polar": false, "nearest_neighbours_Å": {"Mo–Mo": 2.7, "W–Mo": 2.73, "Ta–Mo": 2.75}, "neighbours": {"Ta": "7 Mo (3 at 2.75 and 4 at 2.77 Å) and 7 W (1 at 2.82, 3 at 3.17 and 3 at 3.18 Å)", "W1": "8 Mo (6 at 2.76 and 2 at 2.81 Å) and 6 Ta at 3.18 Å", "W2": "7 Mo (4 at 2.73 and 3 at 3.19 Å), 3 W at 2.78 Å and 4 Ta (1 at 2.82 and 3 at 3.17 Å)", "Mo1": "4 Mo (1 at 2.70 and 3 at 3.20 Å), 7 W (3 at 2.73, 1 at 2.81 and 3 at 3.19 Å) and 3 Ta at 2.77 Å", "Mo2": "4 W (1 at 2.73 and 3 at 2.76 Å), 4 Ta (3 at 2.75 and 1 at 2.77 Å) and 6 Mo (3 at 3.19 and 3 at 3.20 Å)"}, "lowest_mixture_of_other_formulas": [{"formula": "TaWMo2", "space_group": "Fm-3m", "share_of_atoms": 0.889, "formation_energy_eV_per_atom": -0.141, "structure_is_from": "OQMD"}, {"formula": "W", "share_of_atoms": 0.111}], "energy_above_that_mixture_meV_per_atom": -5}, "notes_on_the_results": {"notes": ["The relaxed crystal is itself among the listed phases, one from Alexandria.", "No lower state came from starting with parallel spins."]}, "run_times": {"relaxation_and_ground_state": ["The learned potential PET-MAD, first guess at the structure, which DFT may not use (9 atoms): 10 s on 4 vCPUs (Intel Xeon).", "r²SCAN single point, 5 runs (9 atoms): from 5 s (243 k-points, spin-polarised, light settings) to 19 s (726 k-points) on 4 vCPUs, summing to 58 s.", "r²SCAN relaxation, 2 runs (9 atoms): 19 s (320 k-points, 6 steps) and 24 s (726 k-points, 4 steps) on 4 vCPUs (Intel Xeon).", "r²SCAN single point with band energies (9 atoms, 375 k-points, bands at 208 k-points): 26 s on 4 vCPUs (Intel Xeon 6975P-C).", "r²SCAN single point with density of states (9 atoms, 196 k-points, 1,568-point k-mesh for the density of states): 25 s on 4 vCPUs (Intel Xeon Platinum 8259CL).", "r²SCAN+SOC single point with density of states (9 atoms, 196 k-points, 1,568-point k-mesh for the density of states): 47 s on 16 vCPUs (AMD EPYC).", "Together these used 23 vCPU-minutes."]}}